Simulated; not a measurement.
{"property": "adsorption energy", "adsorbate": "BF3", "adsorbate_name": "boron trifluoride", "adsorbate_formula": "BF3", "surface": "bare monoclinic HfO₂(001)", "series": ["Adsorption of the compounds MF3 on bare monoclinic HfO₂(001), changing the central atom M", "Adsorption of BF3 on monoclinic HfO₂(001), changing how the surface is ended"], "definition": "The energy of the slab with one adsorbate, less those of the relaxed clean slab and the free adsorbate, so that a negative one means binding. It has no zero-point, thermal or spin–orbit term.", "method": "Plane-wave PAW DFT, with a dipole correction and Gaussian smearing of 0.01 eV, extrapolated to none. r²SCAN+rVV10 relaxed the slabs at a cutoff of 570 eV with the Γ point. rev-vdW-DF2, RPBE-D3, HSE06-D3 and ωB97M-V are self-consistent single points on those structures, at 510 eV (570 for ωB97M-V). D3 is the dftd3 library's, with zero damping for RPBE and Becke–Johnson damping for HSE06. The free adsorbate is in a box, at Γ. The DFT code's cutoffs are the middle of a smooth edge, and its single points have its search for lower electronic states. The slab's runs have no spin, and that with the adsorbate was tested for a magnetic state.", "slab": "The slab was cut from the bulk crystal, with 4 trilayers, of which the lowest is held. Its back is bare and relaxed. Its cell has 64 O and 32 Hf, and one adsorbate on one side, which is 0.95 per nm².", "search": "The learned potential PET-MAD with D3 and another learned potential proposed poses from 208 starts and 48 further moves. DFT took a few steps in 12 trials, and went on to relax 5. The search was for the whole molecule, and didn't look for its reactions, whose products may lie much lower. Starts were put in contact, so a barrier may lie between the gas and a structure here.", "known_errors": "Against 25 measured energies of small molecules on bare MgO, TiO₂ and ZnO, r²SCAN+rVV10 passed our check. It missed them by 0.12 eV on average (20% of their mean), always binding too strongly, and changes between like cases by 0.08 eV (23%). The other methods' errors in the energies were 9% in rev-vdW-DF2, 17% in RPBE-D3, 24% in HSE06-D3 and 19% in ωB97M-V. None of those adsorbates had B or F, so this case counts as unchecked. In 76 adsorptions of molecules on silicon and, less often, its oxide and nitride, mostly weak ones, the mean differences from our values corrected to CCSD(T) were 8% (0.05 eV) for r²SCAN+rVV10, 10% for rev-vdW-DF2, 12% for ωB97M-V, 15% for RPBE-D3 and 17% for HSE06-D3. In 70 random cases, two searches that were at least as thorough as this one differed by over 0.05 eV in five (by up to 1.2 eV, or about 50%), and in a sixth only one of them found a minimum with the molecule whole. So a lower structure is missed in a few per cent or more. In 25 cases, 1.3 to 2 times the area moved the energy by 0.02 eV on average (1%), and 0.19 at most. In 27 cases on nine crystalline faces, a slab half as thick again moved it by 0.01 eV on average (1%) and 0.08 at most, but on rutile TiO₂(110) the thickness moved it by up to 0.3 eV (12%).", "notes": ["The energies here count from a higher, metastable form."], "doubts": ["Some of these results are doubtful; see the notes after them."], "adsorption_energy_eV": {"r²SCAN+rVV10": -3.11, "rev-vdW-DF2": -2.61, "RPBE-D3": -2.16, "HSE06-D3": -3.01, "ωB97M-V": -3.09}, "agreement": "The 5 functionals agree on the sign. They span 0.95 eV, or 31% of r²SCAN+rVV10's value.", "lower_product_from_another_start": {"about": "So in r²SCAN+rVV10 the whole adsorbate is at best metastable. The barrier to this wasn't calculated and may be high, and other products may lie lower.", "binding": "It is split into BF2 (bonded to the surface's Hf and O) and F (bonded to the surface's Hf). Within the adsorbate 1 B–F bond opened. Within the slab 1 Hf–O bond opened and 1 Hf–O bond formed.", "energy_from_the_same_zero_eV": {"r²SCAN+rVV10": -4.38, "rev-vdW-DF2": -3.75, "RPBE-D3": -3.15, "HSE06-D3": -4.3, "ωB97M-V": -4.41}}, "in_r²SCAN+rVV10": {"geometry": {"about": "A bond here is a distance within 0.4 Å of the sum of two covalent radii, or 0.3 Å with H.", "binding": "2 of its F are each bonded to 1 Hf of the surface; its B is bonded to 1 O of the surface. Within the slab 1 Hf–O bond opened and 1 Hf–O bond formed.", "bonds_to_the_surface": {"adsorbate F (which had bonds to 1 B) to surface Hf (which had bonds to 5 O)": {"ang": [2.08], "bond_index_ICOBI": [0.44]}, "adsorbate B (which had bonds to 3 F) to surface O (which had bonds to 2 Hf)": {"ang": [1.4], "bond_index_ICOBI": [0.93]}, "adsorbate F (which had bonds to 1 B) to surface Hf (which had bonds to 6 O)": {"ang": [2.29], "bond_index_ICOBI": [0.24]}}, "height_of_its_lowest_F_over_the_outermost_O_ang": 0.66, "its_most_changed_bonds_free_and_adsorbed_ang": {"B–F": [[1.311, 1.568], [1.311, 1.451], [1.311, 1.324]]}, "angles_free_and_adsorbed_deg": {"at its bonded B": [[120.0, 120.0, 120.0], [99.3, 106.0, 114.5]]}, "largest_move_in_the_slab_but_for_H_ang": {"O": 1.81}, "shortest_distance_to_its_periodic_images_ang": 8.2}, "parts_of_the_energy_eV": {"straining_the_slab": 1.06, "straining_the_adsorbate": 3.06, "joining_the_two_in_those_shapes": -7.23}, "rVV10's_term_within_the_whole_eV": -0.26, "bader_charges_e": {"net_on_the_adsorbate's_atoms": 0.0, "at_its_closest_bonds_before_and_after": {"surface Hf (which had bonds to 5 O)": [2.65, 2.66], "adsorbate B (which had bonds to 3 F)": [2.51, 2.5], "surface O (which had bonds to 2 Hf)": [-1.32, -1.51], "adsorbate F (which had bonds to 1 B)": [-0.84, -0.82]}}, "dipole_of_the_free_adsorbate_debye": 0.0, "shift_of_the_vacuum_level_on_adsorption_eV": 0.58, "vibrations": {"about": "Harmonic and unscaled. The slab is fixed but for atoms bonded to the adsorbate (unless 6.5 or more times as heavy as their partner), so some modes are partly the slab's. The zero-point change is with all of it fixed. The adsorbed list has only modes with over 12% of their kinetic energy on the adsorbate. Modes against the surface are rough, and those under 100 cm⁻¹ aren't listed.", "free_per_cm": [1465, 1461, 886, 684, 477, 476], "adsorbed_per_cm": [1356, 1040, 835, 689, 607, 544, 483, 420, 325, 280, 224, 179, 144, 113], "change_of_zero_point_energy_on_adsorption_eV": 0.02}, "other_relaxed_structures": [{"binding": "2 of its F are each bonded to 1 Hf of the surface; its B is bonded to 1 O of the surface. Within the slab 1 Hf–O bond opened and 1 Hf–O bond formed.", "closest_bonds": ["adsorbate F (which had bonds to 1 B) to surface Hf (which had bonds to 5 O), 2.22 Å", "adsorbate B (which had bonds to 3 F) to surface O (which had bonds to 2 Hf), 1.41 Å"], "energy_from_the_same_zero_eV": -2.93}, {"binding": "Its B is bonded to 1 O of the surface; 1 of its F is bonded to 2 Hf of the surface; 1 of its F is bonded to 1 Hf of the surface.", "closest_bonds": ["adsorbate B (which had bonds to 3 F) to surface O (which had bonds to 2 Hf), 1.42 Å", "adsorbate F (which had bonds to 1 B) to surface Hf (which had bonds to 5 O), 2.35 Å"], "energy_from_the_same_zero_eV": -2.4}], "structure": {"about": "In Å, from the slab's nearest atom, with z along the outward normal.", "cell_ang": [[10.179, 0.0, 0.0], [0.0, 10.368, 0.0], [0.0, 0.0, 27.0]], "adsorbate": ["B -1.02 -0.16 0.95", "F -2.25 0.73 0.56", "F -0.80 0.08 2.24", "F -1.57 -1.47 0.66"], "nearest_atoms_of_the_slab": ["O 0.00 0.00 0.00", "Hf -3.56 1.45 -0.89", "Hf -0.25 -1.73 -1.19", "O -1.98 -2.70 -1.68", "O -2.14 2.55 -1.63", "O 0.74 -3.03 -0.06", "O -4.74 2.62 0.05", "O -4.12 -0.23 -1.87", "O -4.58 -2.67 -0.03", "Hf -3.33 -3.92 -0.92", "O 0.55 2.71 -0.04", "Hf 1.60 1.17 -0.86", "O -1.37 -0.55 -2.81", "O 1.13 -0.42 -2.23", "O -1.88 -5.20 -0.25", "Hf -0.67 3.85 -1.09"]}}, "orbital_levels_from_the_vacuum_eV": {"about": "A thin slab's edges differ from a thick crystal's, and may be those of either face. An empty level within 1.2 eV of the vacuum is left out.", "r²SCAN+rVV10": {"clean_slab_over_the_whole_zone": {"highest_filled": -7.39, "lowest_empty": -3.16}, "free_adsorbate": {"highest_filled": -10.54}, "with_the_adsorbate_on_the_mesh": {"highest_filled": -7.88, "lowest_empty": -3.73, "shares_of_those_on_the_adsorbate": [0.0, 0.0]}}, "HSE06": {"clean_slab_over_the_whole_zone": {"highest_filled": -8.09, "lowest_empty": -2.76}, "free_adsorbate": {"highest_filled": -11.84}, "with_the_adsorbate_on_the_mesh": {"highest_filled": -8.61, "lowest_empty": -3.38, "shares_of_those_on_the_adsorbate": [0.0, 0.0]}}}, "notes_on_the_results": {"doubts": ["It counts as whole, but has 1 B–F bond stretched by over 18%, and so has gone part of the way to a reaction."]}, "runs_below": "They are those on the slab with its adsorbate, and any that ran out of memory. The references' had like inputs, and are left out with their warnings. The first steps were stopped after six on purpose, which the DFT code can call a failure.", "run_times": ["relaxations with a learned potential, and not DFT (100 atoms): 13 s on one shared H100.", "search for poses with the learned potential PET-MAD-S 1.6.0 and D3 (100 atoms): 1,152 s on 16 vCPUs (AMD EPYC).", "r²SCAN+rVV10 first steps from several poses in the DFT code, 4 runs (100 atoms): 278 to 1,183 s each on 8 vCPUs (Intel Xeon).", "r²SCAN+rVV10 relaxation (100 atoms): 608 s on 8 vCPUs (Intel Xeon).", "r²SCAN+rVV10 forces at displaced structures, for vibrations, in the DFT code (100 atoms): 1,852 s on 8 vCPUs (Intel Xeon).", "r²SCAN+rVV10 single point, 4 runs (100 atoms): 249 to 382 s each on 8 vCPUs (Intel Xeon).", "rev-vdW-DF2 and RPBE single points, 2 runs (100 atoms): 56 to 100 s each on 8 vCPUs (AMD EPYC, Intel Xeon).", "HSE06 single point, 2 runs (100 atoms): 550 to 790 s each on 8 vCPUs (AMD EPYC, Intel Xeon).", "ωB97M-V single point, 2 runs (100 atoms): 3,302 to 4,418 s each on 8 vCPUs (Intel Xeon)."]}